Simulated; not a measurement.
{"material": "amorphous Nb₂O₅ on monolayer WSe₂", "family": "amorphous insulators on monolayer channels", "design": {"channel": "WSe2", "host": "Nb", "guest": null, "share": 0.5, "nitrogen": 0}, "what": "one periodic stack of amorphous Nb₂O₅ and monolayer WSe₂, with two interfaces", "formula": "Nb34W12H8O89Se24", "method": "A stack is periodic, with one perfect trigonal prismatic sheet of 12 formula units between the two faces of a film of the insulator. The film was melted and quenched alone by the learned potential PET-MAD, with every mass set to 25 u, and four hydrogens on each face, which extra anions balance (two H₂O in an oxide). Restraints kept it within 21 Å, the anions apart, and each hydrogen on an anion near its face. That potential, with D3's dispersion, laid the sheet on the film and set the stack's height. Then r²SCAN+rVV10 relaxed its atoms for up to about eight steps at Γ, and r²SCAN at one other k-point lined up the sheet and the film's middle by the potentials at their atoms. The insulator's edges are medians over 6 cells of the glass alone, which PET-MAD quenched and r²SCAN relaxed. They are from PBE0 with 1/ε∞ of exact exchange, in one snapshot of PET-MAD's zero-point and 300 K vibrations. The sheet is cut from the 2H crystal, as r²SCAN+rVV10 relaxes that. Its edges are the free sheet's in HSE06, each moved as spin–orbit coupling moves r²SCAN's. The code is our DFT code, but for the crystal, the spin–orbit shifts and the glass's ε∞, which are VASP's.", "check_against_measurements": {"summary": "This method failed its check, against 20 barriers for holes by photoemission on MoS₂ and WS₂ of one or more layers. A change of insulator was 1.31 eV off (root mean square), where 0.5 was allowed and predicting no change gives 1.28. The values were 1.0 eV off, and the worst, one each of TiO₂ and ZnO, 2.5 eV. Three changes of channel on silica were 0.95 eV off, against 0.57. Six conduction edges by internal photoemission were from 0.4 eV too low to 1.4 eV too high. These figures are from before hydrogen was tethered to the anions in the melt. The channel's gap, which the barrier for electrons subtracts, is unchecked, as are the density, the permittivity and the bonds.", "properties": {}}, "caveats": ["The barriers rest on the dipoles of the film's faces, which the potential and the assumed amount of hydrogen set, and the standard errors leave that out. The potential feels no long-range field, and nothing keeps a film unpolarised. So a stack's barriers are for the film's middle, between faces whose own can differ by 2 eV. An insulator that is grown on a sheet may meet it quite differently, and its screening of the sheet's gap isn't included.", "A stack has a gap if r²SCAN gives it over 0.3 eV at its one k-point. The others are averaged in, and the mean is unsound if they are the majority.", "By our own rule, a cell is partly crystallised if its cations' strongest Bragg peak is over half a perfect crystal's. Glassy ones have 0.15 to 0.4 of it, and some lie between.", "The hybrid's gaps of these glasses can miss those of real films by about 2 eV either way. Silica's is 9.9 eV against a measured 8.9 (Afanas'ev and Stesmans, 2000).", "The quick quench leaves defects in some films, such as molecules of water, or silicon with under four anions."], "this_stack": {"electron_barrier_ev": -0.991, "hole_barrier_ev": 4.496, "r2scan_gap_at_one_k_point_ev": 0.445}, "mean_of_all_stacks": {"electron_barrier_ev": -0.594, "hole_barrier_ev": 4.099, "percent_with_a_gap": 100.0}, "partly_crystallised": false, "strongest_bragg_peak_of_the_cations": 0.243, "closest_pair_across_without_hydrogen": {"atoms": "Se–O", "angstrom": 3.02}, "hydrogens_on_no_anion": 0, "oxygens_with_two_or_more_hydrogens": 2, "quench_ps": 14.4, "structure_from_learned_potential": {"lattice_angstrom": [[11.424, 0.0, 0.0], [-5.712, 9.894, 0.0], [0.0, 0.0, 24.933]], "sites_fractional": [["W", 0.1537, 0.6476, 0.0659], ["Se", 0.82, 0.3151, 0.9985], ["Se", 0.8214, 0.3163, 0.1308], ["W", 0.3197, 0.9807, 0.0665], ["Se", 0.9879, 0.649, 0.9989], ["Se", 0.9869, 0.647, 0.1327], ["W", 0.1519, 0.1465, 0.0657], ["Se", 0.8205, 0.8138, 0.9992], ["Se", 0.8196, 0.8153, 0.1329], ["W", 0.3207, 0.4818, 0.0663], ["Se", 0.9869, 0.1471, 0.9983], ["Se", 0.9852, 0.1476, 0.1315], ["W", 0.4872, 0.8142, 0.0661], ["Se", 0.1553, 0.4821, 0.9988], ["Se", 0.1528, 0.48, 0.1325], ["W", 0.4874, 0.3153, 0.0662], ["Se", 0.1518, 0.9787, 0.0005], ["Se", 0.1529, 0.9816, 0.1332], ["W", 0.6537, 0.648, 0.0662], ["Se", 0.3198, 0.3148, 0.0], ["Se", 0.3187, 0.3128, 0.132], ["W", 0.8193, 0.9807, 0.0653], ["Se", 0.4872, 0.6477, 0.9994], ["Se", 0.487, 0.6477, 0.1332], ["W", 0.6533, 0.148, 0.0655], ["Se", 0.3208, 0.8148, 0.9996], ["Se", 0.32, 0.814, 0.1329], ["W", 0.8205, 0.4828, 0.0653], ["Se", 0.4858, 0.1479, 0.9997], ["Se", 0.4875, 0.1483, 0.1326], ["W", 0.986, 0.8135, 0.0667], ["Se", 0.653, 0.4816, 0.9989], ["Se", 0.6542, 0.4819, 0.1327], ["W", 0.9873, 0.3147, 0.0648], ["Se", 0.6527, 0.981, 0.9988], ["Se", 0.6539, 0.9821, 0.1324], ["O", 0.2155, 0.8635, 0.8753], ["O", 0.7791, 0.9468, 0.3853], ["O", 0.5954, 0.2545, 0.7245], ["O", 0.0636, 0.1532, 0.6265], ["O", 0.783, 0.4139, 0.2904], ["O", 0.5092, 0.2715, 0.2698], ["O", 0.3305, 0.4213, 0.4474], ["Nb", 0.9252, 0.9914, 0.4189], ["O", 0.7309, 0.183, 0.2406], ["Nb", 0.502, 0.2827, 0.6706], ["Nb", 0.4098, 0.9389, 0.5868], ["O", 0.3013, 0.3897, 0.6026], ["O", 0.532, 0.1609, 0.613], ["Nb", 0.9725, 0.4553, 0.6665], ["Nb", 0.9869, 0.752, 0.5132], ["O", 0.6993, 0.3621, 0.8254], ["O", 0.5725, 0.3952, 0.6092], ["O", 0.8993, 0.7154, 0.5846], ["Nb", 0.5672, 0.1838, 0.8061], ["O", 0.3579, 0.6835, 0.6938], ["O", 0.9961, 0.6287, 0.6596], ["O", 0.074, 0.2106, 0.2486], ["Nb", 0.4181, 0.6292, 0.402], ["Nb", 0.7296, 0.1767, 0.593], ["O", 0.8751, 0.8038, 0.7714], ["O", 0.8624, 0.9891, 0.6985], ["Nb", 0.9595, 0.0384, 0.5656], ["O", 0.3482, 0.5734, 0.5421], ["O", 0.282, 0.6442, 0.443], ["Nb", 0.4172, 0.8702, 0.7328], ["O", 0.6885, 0.3, 0.5251], ["Nb", 0.9971, 0.9989, 0.7558], ["O", 0.872, 0.6832, 0.25], ["O", 0.9709, 0.4144, 0.8424], ["O", 0.8563, 0.521, 0.7494], ["Nb", 0.3279, 0.9944, 0.4596], ["O", 0.044, 0.9237, 0.6894], ["O", 0.2501, 0.7979, 0.3205], ["Nb", 0.1116, 0.8193, 0.6641], ["O", 0.8126, 0.3567, 0.6276], ["O", 0.0181, 0.1951, 0.4198], ["O", 0.326, 0.7311, 0.5936], ["O", 0.8472, 0.5964, 0.4831], ["O", 0.7981, 0.8838, 0.5934], ["O", 0.878, 0.8208, 0.4648], ["O", 0.9891, 0.7038, 0.3415], ["O", 0.5662, 0.6779, 0.4458], ["Nb", 0.6353, 0.2279, 0.2922], ["O", 0.3, 0.9969, 0.3769], ["O", 0.1195, 0.4271, 0.5002], ["O", 0.6307, 0.5414, 0.2899], ["O", 0.401, 0.2218, 0.801], ["O", 0.7344, 0.0989, 0.6552], ["O", 0.0774, 0.5125, 0.7424], ["Nb", 0.7854, 0.0772, 0.7305], ["O", 0.1313, 0.0022, 0.8019], ["O", 0.5145, 0.0291, 0.2972], ["Nb", 0.4306, 0.401, 0.799], ["O", 0.0404, 0.9465, 0.5462], ["O", 0.737, 0.6352, 0.68], ["O", 0.4487, 0.9348, 0.6608], ["Nb", 0.2176, 0.2562, 0.6679], ["O", 0.4495, 0.4122, 0.8744], ["O", 0.0754, 0.6452, 0.5307], ["O", 0.601, 0.4416, 0.4415], ["Nb", 0.811, 0.5835, 0.3156], ["O", 0.2523, 0.1254, 0.4521], ["O", 0.4093, 0.3299, 0.5206], ["O", 0.5305, 0.6467, 0.6282], ["O", 0.8943, 0.2858, 0.7216], ["O", 0.4039, 0.5165, 0.3469], ["Nb", 0.7078, 0.3355, 0.4305], ["O", 0.3791, 0.2773, 0.3584], ["O", 0.8149, 0.6238, 0.8468], ["O", 0.5894, 0.0099, 0.56], ["Nb", 0.7718, 0.6271, 0.7515], ["O", 0.8861, 0.044, 0.4949], ["O", 0.2209, 0.8224, 0.7171], ["O", 0.8857, 0.2025, 0.5588], ["O", 0.2492, 0.1298, 0.9], ["O", 0.316, 0.1647, 0.6512], ["O", 0.1374, 0.185, 0.7324], ["O", 0.8432, 0.2899, 0.453], ["O", 0.3504, 0.3999, 0.243], ["O", 0.7254, 0.1663, 0.7958], ["O", 0.3363, 0.8482, 0.5123], ["O", 0.1407, 0.855, 0.4657], ["Nb", 0.1285, 0.8849, 0.3334], ["O", 0.4798, 0.1088, 0.8693], ["Nb", 0.8637, 0.3723, 0.7888], ["Nb", 0.4126, 0.9113, 0.3508], ["O", 0.9012, 0.071, 0.7904], ["O", 0.1157, 0.2143, 0.5266], ["Nb", 0.9709, 0.2526, 0.4813], ["O", 0.0385, 0.9663, 0.3708], ["O", 0.7511, 0.6626, 0.3768], ["O", 0.6064, 0.9314, 0.7424], ["O", 0.2914, 0.4431, 0.7965], ["O", 0.4198, 0.0062, 0.7747], ["O", 0.2214, 0.8973, 0.6057], ["O", 0.2613, 0.4457, 0.6902], ["O", 0.8109, 0.4738, 0.3881], ["O", 0.6451, 0.2221, 0.37], ["Nb", 0.7155, 0.6428, 0.448], ["Nb", 0.2699, 0.3814, 0.5241], ["Nb", 0.5215, 0.2619, 0.5478], ["O", 0.4729, 0.7808, 0.3598], ["O", 0.338, 0.7224, 0.7895], ["Nb", 0.4508, 0.4064, 0.2966], ["Nb", 0.7245, 0.6947, 0.6009], ["O", 0.4987, 0.2029, 0.4555], ["O", 0.5965, 0.5542, 0.7834], ["Nb", 0.351, 0.5819, 0.6265], ["Nb", 0.2403, 0.6572, 0.5164], ["Nb", 0.2539, 0.5577, 0.752], ["O", 0.3832, 0.071, 0.5362], ["O", 0.4281, 0.3667, 0.7137], ["O", 0.1243, 0.9337, 0.2676], ["O", 0.106, 0.4736, 0.6245], ["Nb", 0.391, 0.2905, 0.4316], ["O", 0.6595, 0.6281, 0.5361], ["Nb", 0.2797, 0.0441, 0.85], ["O", 0.4526, 0.9542, 0.4274], ["H", 0.9615, 0.7623, 0.2464], ["H", 0.0721, 0.1294, 0.2604], ["H", 0.825, 0.2458, 0.2339], ["H", 0.1694, 0.2784, 0.2464], ["H", 0.3956, 0.335, 0.8976], ["H", 0.2378, 0.8013, 0.8582], ["H", 0.7793, 0.5298, 0.8574], ["H", 0.9084, 0.6731, 0.8578]]}, "structure_after_r2scan": {"lattice_angstrom": [[11.424, 0.0, 0.0], [-5.712, 9.894, 0.0], [0.0, 0.0, 24.933]], "sites_fractional": [["W", 0.2056, 0.6421, 0.0647], ["Se", 0.8726, 0.3093, 0.9974], ["Se", 0.8742, 0.3102, 0.1309], ["W", 0.3731, 0.9761, 0.0655], ["Se", 0.0396, 0.6433, 0.9976], ["Se", 0.0395, 0.6424, 0.132], ["W", 0.205, 0.1411, 0.0644], ["Se", 0.8729, 0.8088, 0.9977], ["Se", 0.8722, 0.8104, 0.1313], ["W", 0.3731, 0.4767, 0.0646], ["Se", 0.0394, 0.1429, 0.9972], ["Se", 0.0392, 0.1422, 0.1311], ["W", 0.5395, 0.8095, 0.0649], ["Se", 0.2064, 0.4763, 0.9973], ["Se", 0.2062, 0.4757, 0.1317], ["W", 0.5407, 0.3096, 0.0645], ["Se", 0.2063, 0.9741, 0.9988], ["Se", 0.2056, 0.9757, 0.1323], ["W", 0.7055, 0.6422, 0.0647], ["Se", 0.3729, 0.309, 0.9982], ["Se", 0.3729, 0.3085, 0.1308], ["W", 0.8726, 0.9766, 0.0641], ["Se", 0.5397, 0.6434, 0.9977], ["Se", 0.539, 0.6422, 0.132], ["W", 0.706, 0.1426, 0.0648], ["Se", 0.3725, 0.8098, 0.9981], ["Se", 0.3721, 0.8082, 0.1321], ["W", 0.8733, 0.4767, 0.0644], ["Se", 0.5393, 0.1419, 0.998], ["Se", 0.5404, 0.1438, 0.1322], ["W", 0.0393, 0.8088, 0.0651], ["Se", 0.7068, 0.4767, 0.9973], ["Se", 0.7063, 0.4758, 0.1318], ["W", 0.0401, 0.3096, 0.0642], ["Se", 0.7053, 0.9761, 0.9976], ["Se", 0.7069, 0.9765, 0.1318], ["O", 0.1937, 0.862, 0.8748], ["O", 0.769, 0.9476, 0.3858], ["O", 0.5719, 0.2502, 0.7258], ["O", 0.0482, 0.1577, 0.626], ["O", 0.7836, 0.4243, 0.2913], ["O", 0.5173, 0.2721, 0.267], ["O", 0.3127, 0.4208, 0.4469], ["Nb", 0.9167, 0.9988, 0.4194], ["O", 0.7551, 0.1978, 0.2431], ["Nb", 0.4824, 0.28, 0.6715], ["Nb", 0.3938, 0.9384, 0.5861], ["O", 0.2832, 0.3912, 0.6028], ["O", 0.5117, 0.1589, 0.6131], ["Nb", 0.9483, 0.4581, 0.6709], ["Nb", 0.9751, 0.7585, 0.5129], ["O", 0.6796, 0.3622, 0.8247], ["O", 0.5529, 0.3922, 0.6091], ["O", 0.8858, 0.7199, 0.5842], ["Nb", 0.5469, 0.1816, 0.8083], ["O", 0.3365, 0.6828, 0.694], ["O", 0.9776, 0.6342, 0.6607], ["O", 0.0213, 0.2038, 0.2627], ["Nb", 0.4041, 0.6231, 0.3997], ["Nb", 0.7117, 0.178, 0.5946], ["O", 0.8558, 0.798, 0.7665], ["O", 0.8462, 0.9942, 0.6968], ["Nb", 0.944, 0.0422, 0.5669], ["O", 0.3336, 0.5753, 0.5422], ["O", 0.2677, 0.6419, 0.4423], ["Nb", 0.3995, 0.8703, 0.7327], ["O", 0.6748, 0.2998, 0.5292], ["Nb", 0.9768, 0.994, 0.7546], ["O", 0.8677, 0.6939, 0.25], ["O", 0.9489, 0.4047, 0.846], ["O", 0.8335, 0.5057, 0.7428], ["Nb", 0.3202, 0.9984, 0.4584], ["O", 0.0271, 0.9291, 0.6863], ["O", 0.2439, 0.8107, 0.3166], ["Nb", 0.0946, 0.8237, 0.6621], ["O", 0.7925, 0.3563, 0.63], ["O", 0.0032, 0.2023, 0.4209], ["O", 0.3102, 0.7321, 0.5928], ["O", 0.8332, 0.6018, 0.4832], ["O", 0.7823, 0.8858, 0.593], ["O", 0.8666, 0.8262, 0.4651], ["O", 0.9803, 0.7113, 0.3431], ["O", 0.5523, 0.6785, 0.4446], ["Nb", 0.6485, 0.2339, 0.2896], ["O", 0.2914, 0.9992, 0.3775], ["O", 0.1055, 0.4297, 0.5027], ["O", 0.6207, 0.5382, 0.2893], ["O", 0.3788, 0.2212, 0.8021], ["O", 0.7123, 0.0987, 0.6564], ["O", 0.0566, 0.5069, 0.7465], ["Nb", 0.7674, 0.0761, 0.7322], ["O", 0.1122, 0.9977, 0.7976], ["O", 0.5185, 0.0346, 0.2994], ["Nb", 0.4159, 0.4008, 0.8015], ["O", 0.0256, 0.9503, 0.5474], ["O", 0.7196, 0.6288, 0.6776], ["O", 0.4314, 0.934, 0.6602], ["Nb", 0.202, 0.2581, 0.6698], ["O", 0.4457, 0.4263, 0.8743], ["O", 0.0634, 0.6503, 0.5294], ["O", 0.5877, 0.4467, 0.4391], ["Nb", 0.8035, 0.5914, 0.3129], ["O", 0.2459, 0.1317, 0.4514], ["O", 0.3968, 0.3341, 0.5198], ["O", 0.5128, 0.6486, 0.6285], ["O", 0.8732, 0.2809, 0.7237], ["O", 0.4, 0.5087, 0.3484], ["Nb", 0.6978, 0.3419, 0.4289], ["O", 0.3739, 0.2693, 0.3573], ["O", 0.8205, 0.619, 0.8388], ["O", 0.5735, 0.0106, 0.5599], ["Nb", 0.7562, 0.619, 0.7485], ["O", 0.8714, 0.0481, 0.4953], ["O", 0.2054, 0.83, 0.7151], ["O", 0.8687, 0.2033, 0.5601], ["O", 0.2103, 0.1212, 0.8977], ["O", 0.2952, 0.1618, 0.6522], ["O", 0.114, 0.1853, 0.7323], ["O", 0.8326, 0.3004, 0.4556], ["O", 0.3297, 0.3789, 0.2461], ["O", 0.7045, 0.1632, 0.7978], ["O", 0.3252, 0.8505, 0.5106], ["O", 0.1309, 0.8621, 0.4662], ["Nb", 0.1184, 0.8905, 0.333], ["O", 0.4555, 0.1106, 0.8706], ["Nb", 0.8448, 0.3685, 0.7921], ["Nb", 0.4053, 0.916, 0.3496], ["O", 0.8772, 0.061, 0.791], ["O", 0.1025, 0.2163, 0.5264], ["Nb", 0.9553, 0.2559, 0.4831], ["O", 0.0315, 0.9727, 0.3735], ["O", 0.742, 0.6724, 0.3749], ["O", 0.5871, 0.9283, 0.7423], ["O", 0.2784, 0.4461, 0.7971], ["O", 0.4051, 0.0072, 0.7747], ["O", 0.2061, 0.8987, 0.6035], ["O", 0.2474, 0.4478, 0.6912], ["O", 0.8002, 0.4828, 0.3883], ["O", 0.6439, 0.2316, 0.3685], ["Nb", 0.7058, 0.6497, 0.4451], ["Nb", 0.2568, 0.3833, 0.5245], ["Nb", 0.5063, 0.2629, 0.5477], ["O", 0.4511, 0.7741, 0.3583], ["O", 0.3182, 0.7231, 0.7885], ["Nb", 0.4435, 0.3921, 0.2943], ["Nb", 0.7098, 0.6966, 0.6004], ["O", 0.4904, 0.2096, 0.4561], ["O", 0.5823, 0.5466, 0.7797], ["Nb", 0.3341, 0.5836, 0.6272], ["Nb", 0.2269, 0.6585, 0.5144], ["Nb", 0.2349, 0.5558, 0.7531], ["O", 0.3684, 0.0727, 0.5353], ["O", 0.4051, 0.3623, 0.7132], ["O", 0.1065, 0.9412, 0.2687], ["O", 0.0854, 0.4766, 0.6309], ["Nb", 0.3818, 0.2976, 0.4298], ["O", 0.6442, 0.6298, 0.5363], ["Nb", 0.2548, 0.0421, 0.8508], ["O", 0.4475, 0.9599, 0.427], ["H", 0.953, 0.7784, 0.2449], ["H", 0.0292, 0.1231, 0.2629], ["H", 0.8503, 0.2185, 0.2427], ["H", 0.1151, 0.2721, 0.2561], ["H", 0.417, 0.3779, 0.9088], ["H", 0.2194, 0.8006, 0.8592], ["H", 0.7737, 0.5378, 0.8604], ["H", 0.8685, 0.696, 0.8625]]}, "definitions": "The barrier for holes is the channel's valence edge less the insulator's, and that for electrons is the insulator's conduction edge less the channel's. By our own rule, the glass's valence edge passes over one filled level for every 20 anions, which in oxides usually puts it 0.2 to 0.7 eV under the highest, and with nitrogen can put it further. Its conduction edge passes over up to as many empty levels that are spread over fewer than ten atoms.", "run_times": ["r²SCAN and HSE06 on the channel in our DFT code, 2 runs (3 to 12 atoms): 24 to 45 s each on 16 vCPUs (AMD EPYC, Intel Xeon).", "melt, quench and vibrations of the glass with PET-MAD, 6 runs (98 atoms): 1,696 to 1,790 s each on 4 vCPUs (Intel Xeon).", "r²SCAN relaxation of the glass in our DFT code, 6 runs (98 atoms): 217 to 749 s each on 16 vCPUs (AMD EPYC, Intel Xeon).", "levels of the glass in our DFT code, once with HSE06 and twice with dielectric-dependent PBE0, 6 runs (98 atoms): 242 to 459 s each on 16 vCPUs (AMD EPYC).", "melt and quench of the film with PET-MAD, 16 runs (131 atoms): 1,383 to 2,954 s each on 4 vCPUs (AMD EPYC, Intel Xeon).", "relaxation of the sheet on the film with PET-MAD and D3, 16 runs (167 atoms): 386 to 960 s each on 4 vCPUs (AMD EPYC, Intel Xeon).", "r²SCAN+rVV10 relaxation of the stack in our DFT code, 16 runs (167 atoms): 91 to 175 s each on 16 vCPUs (AMD EPYC, Intel Xeon)."]}